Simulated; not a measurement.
{"formula": "BaNbRhAs2", "space_group": "I-4m2", "property": "surface energy and work function", "of": {"face": "(1 0 3)", "terminations": ["Nb, with As at 0.50 Å beneath it as cut", "Rh, with As at 0.50 Å beneath it as cut"]}, "method": {"name": "r²SCAN on a slab", "program": "dft", "known_error": "In our r²SCAN tests, work functions were 0.2 eV too low on average and up to 0.7 (37 faces of 16 crystals), and five elements' mean surface energies within 21% of measurement; compounds' are untested."}, "notes": ["The surface stress is rough: in our test on one face of a metal, it went from 0.8 to 1.9 N/m with the mesh and the thickness.", "The cut breaks 10.6 Ba–As (3.45 Å), 5.3 Nb–Rh (2.90 Å), 2.7 Nb–As (2.55 Å) and 2.7 Rh–As (2.55 Å) bonds per nm², for the two new faces together.", "The slab's two sides differ, so its energy and stress are their means, and any pair of numbers is in the order of the terminations.", "The slab is bare and stoichiometric. A learned potential (PET-OMat) chose its cut and starting positions, from which r²SCAN relaxed it, with its middle held. A reconstruction may have been missed, and no other thickness was tried."], "caution": "Some of these results are doubtful; see the notes after them.", "values": {"mean_surface_energy_J_per_m2": 0.94, "work_function_eV": [3.27, 3.74], "mean_tensile_surface_stress_averaged_over_directions_N_per_m": 0.0, "outer_atoms_move_out_from_slab_middle_A": [{"Nb": -0.46}, {"Rh": -0.36}]}, "structure": {"cell": {"a": 4.099, "c": 13.585}, "sites": [["Ba", "2a", 0, 0, 0], ["Nb", "2c", 0, 0.5, 0.25], ["Rh", "2d", 0, 0.5, 0.75], ["As", "4e", 0, 0, 0.3618]], "relaxed_in": "r²SCAN", "starting_structure": "a calculated one from the Alexandria database", "slab": {"atoms": 25, "thickness_A": 15.2, "surface_cell": {"a": 4.1, "b": 9.39, "gamma": 102.6}}}, "ground_state": {"method": "r²SCAN", "program": "dft", "energy_above_hull_meV_per_atom": 25, "magnetic_order": "none"}, "notes_on_the_results": {"notes": ["Those differ slightly, which adds to the error of any difference between the runs, and can by itself fail a check.", "Another cut of this face gives 0.97 J/m², as the mean of its two sides."]}, "run_times": {"this_property": ["The learned potential PET-OMat, first guess at the structure, which DFT may not use (5 atoms): 11 s on 4 vCPUs (AMD EPYC).", "The learned potential PET-OMat, screening and relaxations of candidate slabs, 3 runs (at most 112 atoms): from 41 s (1 face) to 1.9 min (12 faces) on 16 vCPUs (AMD EPYC), summing to 3.4 min.", "r²SCAN relaxation in a fixed cell, 5 runs (cell with vacuum): from 12 s (20 atoms, 49 k-points, 4 steps) to 3.0 min (50 atoms, 20 k-points, 11 steps) on 16 vCPUs, summing to 7.9 min.", "r²SCAN single point (20 atoms, 100 k-points, cell with vacuum): 63 s on 16 vCPUs (Intel Xeon).", "r²SCAN single point, 6 runs: from 12 s (10 atoms, 10×10×10 k-mesh) to 1.8 min (20 atoms, 112 k-points, cell with vacuum) on 16 vCPUs, summing to 6.5 min.", "r²SCAN single point, 2 runs (5 atoms): 2.1 min (1,848 k-points) and 2.4 min (1,904 k-points) on 4 vCPUs (Intel Xeon).", "Together these used 5.3 vCPU-hours.", "These runs were for 5 cuts of its faces together."]}}